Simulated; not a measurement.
{"formula": "YZnSbO", "space_group": "P4/nmm", "property": "band gap", "method": {"name": "HSE06, without phonons or spin–orbit coupling, but for the values that name the coupling", "program": "dft"}, "notes": ["HSE06's band edges were sought on its k-mesh, at points where the ground state's bands lie at or near their edges, and where its own levels pointed to a narrower gap. So a place that symmetry doesn't fix is usually taken from those bands, and is only rough.", "The change that spin–orbit coupling makes to the gap is from HSE06 made self-consistent with it.", "In our tests on 16 gaps under 4 eV, HSE06 with the coupling was 0.2 eV narrower than measured on average, and it can be 1 eV narrower in an ionic crystal.", "Coordinates of k are in the reciprocal axes of the conventional cell."], "structure": {"origin_choice": 2, "cell": {"a": 4.068, "c": 9.431}, "sites": [["Y", "2c", 0.25, 0.25, 0.3916], ["Zn", "2a", 0.75, 0.25, 0], ["Sb", "2c", 0.25, 0.25, 0.8122], ["O", "2b", 0.75, 0.25, 0.5]], "relaxed_in": "r²SCAN", "starting_structure": "a calculated one from the Alexandria database"}, "values": {"band_gap_eV": 0.78, "gap_type": "indirect", "valence_top_at": "near k = (0.27, 0, 0)", "conduction_bottom_at": "M", "least_direct_gap_eV": 1.2, "least_direct_gap_at": "Γ", "band_gap_with_spin_orbit_eV": 0.64, "least_direct_gap_with_spin_orbit_eV": 0.97}, "ground_state": {"method": "r²SCAN", "program": "dft", "energy_above_hull_meV_per_atom": 13, "band_gap_eV": 0.48, "band_gap_with_spin_orbit_eV": 0.35, "magnetic_order": "none"}, "notes_on_the_results": {"on_the_method": {"known_error": "In our tests on 27 semiconductors to which it gave under 1 eV, HSE06 missed the measured gap by 0.2 eV on average."}}, "run_times": {"this_property": ["HSE06 single point with band energies, 2 runs (8 atoms): 12 s (32 k-points, bands at 1 k-point) and 26 s (147 k-points, bands at 9 k-points) on 16 vCPUs (AMD EPYC).", "HSE06+SOC single point with band energies (8 atoms, 32 k-points, bands at 1 k-point): 62 s on 16 vCPUs (AMD EPYC).", "Together these used 27 vCPU-minutes."]}}